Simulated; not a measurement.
{"formula": "Ti2Pd", "space_group": "I4/mmm", "property": "electron–phonon coupling and superconductivity", "method": {"name": "Harmonic phonons and their coupling to the electrons by linear response in r²SCAN, without spin–orbit coupling, and then the isotropic Eliashberg equations, with an assumed μ* of 0.13, the conventional value (arXiv:cond-mat/9604124), which we take at the phonons' root mean square energy", "program": "dft", "known_error": "In our tests on 39 superconductors it gave 0.3 to 5.5 times the measured transition temperature, and typically 1.3 times, on 20 its λ was typically 1.5 times the value inferred from experiment, and a few metals that hardly superconduct, or don't, got transitions of up to 12 K."}, "notes": ["The mesh of phonons stands for a supercell 12 Å wide. The electrons' smearing of 0.4 eV, with which the phonons were calculated, can hide a weak charge-density wave. For the sums over the Fermi surface, the phonons and their coupling were interpolated onto a much denser mesh.", "A transition temperature of zero means that none was found down to 0.1 K."], "values": {"electron_phonon_coupling_lambda": 0.3, "lambda_by_the_element_that_moves": {"Ti": 0.14, "Pd": 0.16}, "three_lowest_branches_share_of_lambda_percent": 56, "most_strongly_coupled_share_of_the_zone_that_gives_half_of_lambda_percent": 43, "superconducting_temperature_K": 0.0, "superconducting_temperature_at_other_mu_star_K": {"0.10": 0, "0.16": 0}, "superconducting_temperature_anisotropic_K": 0.0, "sommerfeld_coefficient_with_phonon_enhancement_mJ_per_K2_per_mol_of_formula_units": 5.2, "states_of_both_spins_at_fermi_level_per_eV_per_atom": 0.57, "plasma_energy_eV": 4.6, "root_mean_square_fermi_speed_1e6_m_per_s": 0.48, "coupling_weighted_logarithmic_mean_phonon_energy_meV": 16, "coupling_weighted_root_mean_square_phonon_energy_meV": 21, "lambda_times_mean_square_phonon_energy_meV2": 130, "phonon_energy_below_which_half_of_lambda_lies_meV": 13, "highest_phonon_energy_meV": 40}, "structure": {"cell": {"a": 3.102, "c": 9.933}, "sites": [["Ti", "4e", 0, 0, 0.3359], ["Pd", "2a", 0, 0, 0]], "relaxed_in": "r²SCAN", "starting_structure": "a measured one from the Crystallography Open Database"}, "ground_state": {"method": "r²SCAN", "program": "dft", "energy_above_hull_meV_per_atom": 0, "magnetic_order": "none"}, "notes_on_the_results": {"notes": ["With an eighth of the points on the mesh for the Fermi surface, λ comes out within 1%. The full mesh's density of states is within 3% of the converged one. The phonons' own mesh wasn't refined. At q = (0.5, 0, 0.5) in the reciprocal axes of the cell that is given, where a distortion would double the primitive cell, the phonons are merely interpolated, so an instability there could be missed."]}, "run_times": {"this_property": ["r²SCAN single point (3 atoms, 243 k-points): 5 s on 4 vCPUs (AMD EPYC).", "r²SCAN relaxation (3 atoms, 800 k-points, 4 steps): 9 s on 4 vCPUs (AMD EPYC).", "r²SCAN relaxation (3 atoms, 4,608 k-points, 4 steps): 10 s on 16 vCPUs (AMD EPYC).", "r²SCAN DFPT electron–phonon coupling with its ground state, Boltzmann resistivity and Eliashberg equations (3 atoms, 864 k-points, 32-point q-mesh, 16,384-point fine k- and q-mesh): 30 min on 16 vCPUs (AMD EPYC).", "Together these used 8.1 vCPU-hours."]}}